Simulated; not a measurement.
{"conductor": "Ta (bcc)", "grain_boundary": "asymmetric 52.2° boundary (3 -4 0)/(2 -11 10) (Σ75)", "series": ["Asymmetric high-angle grain boundaries in Ta (bcc)", "The asymmetric 52.2° boundary (3 -4 0)/(2 -11 10) (Σ75) in cubic conductors"], "method_of_the_energies": "Plane-wave PAW DFT in our DFT code, at 0 K, without vibrations or spin–orbit coupling. The periodic cell has 277 atoms, and two boundaries about 15 Å apart, which an inversion makes alike. r²SCAN relaxed its atoms (to 0.015 eV/Å, on a coarser mesh, and without the program's test for saddles) and its third vector. The energies are single points on a mesh of 12 k-points in the whole zone, in a single layer along the normal, with a Gaussian smearing of 0.15 eV extrapolated to none, and with the search for lower electronic states on. Those in PBEsol and RPBE are on r²SCAN's structures, scaled evenly to each method's own bulk volume. The plane waves fade out smoothly around 450 eV in r²SCAN, 450 eV in PBEsol and 450 eV in RPBE. The boundary's energy is the excess over the perfect crystal, on the same k-points in the plane, so that much of their error cancels.", "method_of_the_resistance": "Landauer transmission at zero bias between two semi-infinite perfect crystals, from plane-wave PAW DFT in our DFT code, in r²SCAN, PBEsol, LAK (the meta-GGA of Lebeda, Aschebrock and Kümmel) and PBEsol+SOC (with spin–orbit coupling), all on one structure. The junction's potential comes from a slab of 410 atoms, with about 15 Å or more of each crystal, k-points that span 38 Å or more, a Gaussian smearing of 0.1 eV and no search for lower electronic states. Each crystal's potential comes from a bulk run of its own. The plane waves fade out smoothly around 330 eV in r²SCAN, 300 eV in PBEsol, 570 eV in LAK and 300 eV in PBEsol+SOC. The conductance per area, G, is averaged over the electrons' energies at 300 K, with the atoms at rest, and is summed over 32 inequivalent k-points in r²SCAN, on a fixed mesh of 10×6. With G₁ and G₂ the perfect crystals' ballistic conductances, the specific resistance is 1/G − (1/G₁ + 1/G₂)/2, a formula that takes the arriving electrons' directions to be randomised. 1 fΩ m² is 10⁻¹⁵ Ω m². The junction is one boundary of the periodic cell, cut midway to the next on each side, and not relaxed again. The program's second, refined self-consistent run was left out.", "structure_found_by": "Learned potentials only proposed the structures. 2 independent searches, and one more from their best, made 1,804 trials on the learned NEP89 and PET-MAD-XS, many with annealing, that varied the grains' slide and the boundary's number of atoms. The learned PET-MAD ranked the best. r²SCAN relaxed 5 candidates, and this is the lowest that ended soundly, as the relaxation's mesh ranked them. No larger repeat was tried, and the search kept the boundary to a layer about 10 Å thick.", "tests": "These tests began from our usual meshes, which have a single layer of k-points along the normal. We tested one randomly drawn high-angle boundary in each of nine conductors, in r²SCAN. Grains about 1.7 times as thick changed the energy by at most 3%. Outside MoSi2, they changed the resistance by 4% in Cu and by under 2% in the rest. In six, 18 Å of each crystal in place of 11, and a finer sum over k-points, each changed the resistance by under 1%. MoSi2's changed by 7% with a longer slab and by 2% with a finer sum. Searches twice as long, from other seeds, changed the energy by at most 1.9% for eight boundaries in elemental metals and eight in compounds, but two of their resistances by 5 and 9%. For one boundary each in CoAl, RhAl, IrAl, NiSi and NiSi2, 22 Å of each crystal in place of 15 changed the resistance by at most 0.4%, though a crystal's potential had strayed by up to 0.5 eV. On 15 ordered grain boundaries in 11 conductors, 25 Å of each crystal in the slab changed the resistance by at most 0.5%. As a second code, SIESTA with TBtrans repeated 21 of our smaller general boundaries and faults in PBEsol, on the same structures and by the same formula. Of those, 9 had guests, and all were drawn at random. Our DFT code's whole resistance differed from SIESTA's by a median 0.9%, and by at most 19%.", "lab_check": "This method missed its lab check. As a share of what measured polycrystals show for each boundary crossed, which is itself uncertain by up to twofold, the median resistance of three to five clean general boundaries was about 110% in Al, 30% in Cu and 30% in Ni. Against less certain measurements it was about 110% in Ag, 50% in Au and 90% in Mo. In Zn the search gave too few boundaries to compare. Earlier studies by this method missed too, as real boundaries in bulk metals resisted more than the calculated ones. These energies haven't been compared with measurements.", "geometry": {"chosen": "At random, from the boundaries with unlike planes on the two sides that fit a small periodic cell, are turned by over 15° and lie over 10° from a symmetric one, leaving out those near Σ3 to Σ11. It stands for a general boundary, but isn't a draw from a real film's.", "lower grain": {"plane": "(3 -4 0)", "along_x": "[0 0 -1]"}, "upper grain": {"plane": "(2 -11 10)", "along_x": "[-1 -2 -2]"}, "disorientation_deg": 52.2, "that_smallest_equivalent_rotation's_axis_from_the_boundary's_normal_deg": 90, "sigma": 75, "largest_strain_of_either_grain_in_the_plane_percent": 0.0, "r²SCAN_lattice_constants_A": [3.305, 3.305, 3.305]}, "doubts": ["Some of these results are doubtful; see the notes after them."], "energy_J_m2": {"r²SCAN": 1.29, "PBEsol": 1.33, "RPBE": 1.2}, "resistance": {"r²SCAN": {"specific_resistance_fOhm_m2": 0.797, "conductance_per_fOhm_m2": 0.7246, "perfect_crystal's_ballistic_conductance_per_fOhm_m2": {"lower grain": 1.72, "upper grain": 1.71}, "percent_of_channels_reflected": {"lower grain": 57.8, "upper grain": 57.6}, "percent_that_must_reflect_for_want_of_a_channel_at_the_same_wavevector_of_this_cell": {"lower grain": 5.0, "upper grain": 5.0}, "change_in_the_resistance_on_every_other_k_point_percent": -0.3}, "PBEsol": {"specific_resistance_fOhm_m2": 0.747, "conductance_per_fOhm_m2": 0.7612, "perfect_crystal's_ballistic_conductance_per_fOhm_m2": {"lower grain": 1.77, "upper grain": 1.76}, "percent_of_channels_reflected": {"lower grain": 56.9, "upper grain": 56.8}, "percent_that_must_reflect_for_want_of_a_channel_at_the_same_wavevector_of_this_cell": {"lower grain": 5.0, "upper grain": 4.0}, "change_in_the_resistance_on_every_other_k_point_percent": -0.5}, "LAK": {"specific_resistance_fOhm_m2": 0.874, "conductance_per_fOhm_m2": 0.6735, "perfect_crystal's_ballistic_conductance_per_fOhm_m2": {"lower grain": 1.65, "upper grain": 1.63}, "percent_of_channels_reflected": {"lower grain": 59.1, "upper grain": 58.6}, "percent_that_must_reflect_for_want_of_a_channel_at_the_same_wavevector_of_this_cell": {"lower grain": 6.0, "upper grain": 5.0}, "change_in_the_resistance_on_every_other_k_point_percent": 0.2}, "PBEsol+SOC": {"specific_resistance_fOhm_m2": 0.759, "conductance_per_fOhm_m2": 0.7522, "perfect_crystal's_ballistic_conductance_per_fOhm_m2": 1.75, "percent_of_channels_reflected": 57.1, "percent_that_must_reflect_for_want_of_a_channel_at_the_same_wavevector_of_this_cell": 5.0, "change_in_the_resistance_on_every_other_k_point_percent": -0.5}}, "its_range_across_methods_as_percent_of_their_mean": 16.1, "resistivity_that_one_such_boundary_across_a_line_every_10_nm_would_add_uOhm_cm": {"r²SCAN": 7.97, "PBEsol": 7.47, "LAK": 8.74, "PBEsol+SOC": 7.59}, "resistance_over_that_of_a_wall_that_scatters_every_electron_at_random": {"r²SCAN": 1.4, "PBEsol": 1.3, "LAK": 1.4, "PBEsol+SOC": 1.3}, "copper_by_the_same_methods": {"of": "the same boundary", "specific_resistance_fOhm_m2": {"r²SCAN": 0.196, "PBEsol": 0.195, "LAK": 0.202}, "this_one's_over_that": {"r²SCAN": 4.1, "PBEsol": 3.8, "LAK": 4.3}}, "another_form_of_this_boundary": {"about": "In r²SCAN, the next form, as the relaxation's mesh ranked them.", "energy_J_m2": 1.29, "specific_resistance_fOhm_m2": 0.782}, "the_boundary": {"about": "In r²SCAN, against the perfect crystal with as many atoms. An atom is disturbed if its dozen or so nearest neighbours lie, as a root mean square, over 0.29 Å from their places on either side.", "repeat's_area_A2": 163.8, "excess_volume_A3_per_A2": 0.16, "disturbed_atoms_per_nm2": 34.8, "thickness_of_their_layer_A": 7.4, "change_in_pairs_within_3.99_A_per_nm2": {"Ta–Ta": -1.8}, "shortest_distances_A": {"Ta–Ta": {"here": 2.59, "in_the_bulk": 2.86}}, "roomiest_hole's_distance_to_its_atoms_A": {"here": 2.15, "in_the_bulk": 1.85}}, "structure": {"repeat_in_the_plane_A": [[9.9145, 0.0, 0.0], [-3.3048, 16.5241, 0.0]], "lower_crystal": {"fills_the_heights_below_A": 0.0, "vectors_A": [[-3.3048, 0.0, 0.0], [0.0, -16.5241, 0.0], [1.6524, -2.3134, 0.3305]], "atoms_A": [["Ta", 7.436, 9.419, -0.165]]}, "atoms_between_A": [["Ta", -0.812, 7.104, 0.064], ["Ta", 5.785, 7.099, 0.072], ["Ta", 2.488, 7.096, 0.077], ["Ta", 7.454, 4.79, 0.349], ["Ta", 0.858, 4.786, 0.354], ["Ta", 4.158, 4.781, 0.362], ["Ta", 2.522, 2.465, 0.785], ["Ta", 5.827, 2.47, 0.807], ["Ta", 9.124, 2.471, 0.815], ["Ta", 0.866, 0.168, 1.158], ["Ta", 4.167, 0.168, 1.159], ["Ta", 7.472, 0.177, 1.176], ["Ta", -0.817, 14.374, 1.473], ["Ta", 2.482, 14.364, 1.476], ["Ta", 5.793, 14.361, 1.479], ["Ta", 0.774, 12.062, 1.993], ["Ta", 4.068, 12.056, 1.994], ["Ta", 7.381, 12.062, 1.999], ["Ta", 5.706, 9.776, 2.258], ["Ta", -0.903, 9.794, 2.264], ["Ta", 2.406, 9.779, 2.266], ["Ta", 0.776, 7.458, 2.392], ["Ta", 4.075, 7.444, 2.396], ["Ta", 7.366, 7.472, 2.401], ["Ta", -0.845, 5.112, 2.577], ["Ta", 2.496, 5.09, 2.63], ["Ta", 5.77, 5.103, 2.642], ["Ta", 0.891, 2.767, 3.103], ["Ta", 4.242, 2.767, 3.105], ["Ta", 7.555, 2.79, 3.181], ["Ta", 2.615, 0.486, 3.487], ["Ta", 5.927, 0.515, 3.502], ["Ta", 9.209, 0.5, 3.527], ["Ta", 4.224, 14.696, 3.659], ["Ta", 0.924, 14.682, 3.7], ["Ta", -2.387, 14.639, 3.719], ["Ta", 5.621, 12.36, 4.404], ["Ta", -0.911, 12.332, 4.434], ["Ta", 2.361, 12.332, 4.436], ["Ta", 0.672, 10.053, 4.619], ["Ta", 3.96, 10.052, 4.62], ["Ta", 7.252, 10.096, 4.631], ["Ta", -0.962, 7.79, 4.707], ["Ta", 2.336, 7.73, 4.717], ["Ta", 5.609, 7.763, 4.728], ["Ta", 0.703, 5.386, 4.753], ["Ta", 7.358, 5.48, 4.78], ["Ta", 4.078, 5.357, 4.891], ["Ta", 2.517, 3.005, 5.367], ["Ta", 6.129, 3.138, 5.623], ["Ta", -0.584, 2.982, 5.657], ["Ta", 1.113, 0.69, 5.829], ["Ta", 4.479, 0.805, 5.833], ["Ta", 2.79, 14.859, 5.839], ["Ta", 6.044, 14.936, 5.889], ["Ta", 7.721, 0.732, 5.925], ["Ta", -0.49, 14.907, 5.925], ["Ta", 7.146, 12.486, 6.87], ["Ta", 2.152, 5.497, 6.93], ["Ta", 5.463, 10.247, 6.988], ["Ta", 3.853, 7.917, 6.998], ["Ta", 8.788, 5.43, 7.008], ["Ta", 2.148, 10.153, 7.04], ["Ta", 0.511, 7.829, 7.042], ["Ta", 7.273, 8.072, 7.06], ["Ta", -1.019, 10.322, 7.064], ["Ta", 5.68, 5.747, 7.088], ["Ta", 0.552, 12.621, 7.154], ["Ta", 3.674, 12.473, 7.206], ["Ta", 4.106, 3.222, 7.529], ["Ta", -1.953, 14.797, 8.09], ["Ta", 3.013, 0.659, 8.126], ["Ta", 4.732, 14.871, 8.139], ["Ta", 1.697, 15.126, 8.169], ["Ta", 9.612, 0.643, 8.224], ["Ta", 1.367, 2.969, 8.359], ["Ta", 6.308, 1.179, 8.375], ["Ta", 8.533, 3.181, 8.608], ["Ta", 6.075, 4.133, 9.163], ["Ta", 3.384, 5.283, 9.224], ["Ta", 0.511, 5.682, 9.246], ["Ta", 7.748, 6.52, 9.32], ["Ta", 2.23, 8.043, 9.366], ["Ta", 5.141, 7.48, 9.376], ["Ta", 6.765, 9.735, 9.464], ["Ta", 3.877, 10.353, 9.477], ["Ta", -0.487, 8.836, 9.493], ["Ta", -1.573, 11.998, 9.608], ["Ta", 1.121, 11.134, 9.612], ["Ta", 5.528, 12.635, 9.739], ["Ta", 2.747, 13.379, 10.045], ["Ta", -0.089, 14.262, 10.168], ["Ta", -2.998, 15.029, 10.46], ["Ta", 4.161, 15.829, 10.511], ["Ta", 4.738, 0.066, 10.621], ["Ta", 1.934, 0.777, 10.627], ["Ta", 3.764, 2.939, 10.748], ["Ta", 9.199, 1.59, 10.85], ["Ta", 6.525, 2.303, 11.073], ["Ta", 1.059, 3.834, 11.188], ["Ta", 8.212, 4.647, 11.34], ["Ta", 5.448, 5.429, 11.517], ["Ta", 2.691, 6.238, 11.604], ["Ta", -0.035, 7.01, 11.667], ["Ta", 7.139, 7.772, 11.746], ["Ta", 4.389, 8.581, 11.801], ["Ta", 1.641, 9.34, 11.847], ["Ta", -1.123, 10.087, 11.911], ["Ta", 6.034, 10.864, 11.972], ["Ta", 3.292, 11.603, 12.1], ["Ta", 0.53, 12.348, 12.192], ["Ta", -2.229, 13.11, 12.329], ["Ta", 4.894, 13.877, 12.487], ["Ta", 2.11, 14.622, 12.631], ["Ta", -0.629, 15.432, 12.726], ["Ta", 6.524, 16.24, 12.897], ["Ta", 7.037, 0.42, 13.047], ["Ta", 4.294, 1.247, 13.112], ["Ta", 1.576, 2.027, 13.201], ["Ta", 8.728, 2.791, 13.379], ["Ta", 5.984, 3.555, 13.535], ["Ta", 3.244, 4.306, 13.56], ["Ta", 0.489, 5.109, 13.716], ["Ta", 7.644, 5.873, 13.851], ["Ta", 4.892, 6.664, 13.941], ["Ta", 2.139, 7.435, 14.036], ["Ta", -0.612, 8.193, 14.126], ["Ta", 6.561, 8.982, 14.195], ["Ta", 3.808, 9.738, 14.271], ["Ta", 1.05, 10.506, 14.367], ["Ta", -1.691, 11.275, 14.447], ["Ta", 5.472, 12.035, 14.546], ["Ta", 2.715, 12.796, 14.683], ["Ta", -0.043, 13.561, 14.788], ["Ta", -2.813, 14.328, 14.893], ["Ta", 4.345, 15.089, 15.067], ["Ta", 1.597, 15.871, 15.185], ["Ta", 2.153, 0.134, 15.258], ["Ta", 9.302, 0.91, 15.413]], "upper_crystal": {"fills_the_heights_above_A": 15.469, "vectors_A": [[-9.9145, 0.0, 0.0], [3.3048, -16.5241, 0.0], [-2.754, 0.7711, 0.1102]], "atoms_A": [["Ta", -0.612, 0.91, 15.413]]}}, "notes_on_the_results": {"doubts": ["Atoms in the middle between the two boundaries lie up to 0.2 Å from the crystal's sites, so the junction is strained where it meets the perfect crystals, and a longer cell may give other values.", "In LAK: a crystal's potential in the slab strays from its bulk's by over 0.15 eV somewhere, so the slab may be too short."]}, "run_times": ["r²SCAN relaxation of the bulk, in our DFT code (1 atoms): 7 s on one H100.", "search for the boundary's low forms, on the learned potentials NEP89, PET-MAD-XS and PET-MAD, 3 runs: 2,320 to 2,466 s each on 32 vCPUs (AMD EPYC).", "r²SCAN relaxation of a form of the boundary, in our DFT code, 5 runs (270 to 289 atoms): 486 to 1,203 s each on 32 vCPUs (AMD EPYC, AMD EPYC 9755, Intel Xeon).", "r²SCAN single points of the grains' perfect crystals, in our DFT code (1 atoms): 9 s on 16 vCPUs (Intel Xeon 6975P-C).", "r²SCAN single point of the bicrystal, in our DFT code, 2 runs (277 to 287 atoms): 221 to 233 s each on one H100.", "r²SCAN single points of the grains' perfect crystals, in our DFT code (1 atoms): 18 s on one H100.", "PBEsol relaxation of the bulk, in our DFT code (1 atoms): 7 s on one H100.", "PBEsol single point of the bicrystal, in our DFT code (277 atoms): 119 s on one H100.", "PBEsol single points of the grains' perfect crystals, in our DFT code (1 atoms): 13 s on one H100.", "RPBE relaxation of the bulk, in our DFT code (1 atoms): 16 s on one H100.", "RPBE single point of the bicrystal, in our DFT code (277 atoms): 119 s on one H100.", "RPBE single points of the grains' perfect crystals, in our DFT code (1 atoms): 15 s on one H100.", "r²SCAN transmission in our DFT code, 2 runs (410 to 416 atoms): 549 to 574 s each on one H100.", "PBEsol transmission in our DFT code (410 atoms): 465 s on one H100.", "LAK transmission in our DFT code (410 atoms): 1,649 s on one H100.", "transmission in our DFT code, with no result as it ran out of memory: 224 s on one H100.", "PBEsol+SOC transmission in our DFT code, in which at least one calculation stopped for want of memory: 1,295 s on 32 vCPUs (Intel Xeon).", "PBEsol+SOC transmission in our DFT code (410 atoms): 4,614 s on one H100."]}